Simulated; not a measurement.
{"formula": "Sr2Pt4AgGa3", "space_group": "P-4m2", "property": "Bader charges", "method": {"name": "r²SCAN, with Bader's analysis of the density", "program": "our DFT code", "known_error": "In our tests on over 100 crystals, our DFT code's and VASP's mean charges of an element differed by 0.01 e in the median, and by about 0.3 e at most, in perchlorates, where our DFT code's match a calculation with all the electrons."}, "notes": ["Sites are numbered by element in the order of the structure's list, and are given only where an element's atoms differ by 0.05 e or more.", "A Bader charge is not an oxidation state: in a salt it's usually smaller, and in an alloy it also counts how the atoms share the space.", "Our own script averages the atoms' charges, and gives any maximum of the density on a bond between two like atoms of a non-metal or metalloid to those atoms.", "Electrons between the atoms, as in an electride, count as an atom's unless the density has a maximum there.", "The values leave out spin–orbit coupling."], "structure": {"cell": {"a": 4.237, "c": 11.074}, "sites": [["Sr", "2g", 0, 0.5, 0.2525], ["Pt", "1a", 0, 0, 0], ["Pt", "1b", 0.5, 0.5, 0], ["Pt", "2g", 0, 0.5, 0.6495], ["Ag", "1c", 0.5, 0.5, 0.5], ["Ga", "1d", 0, 0, 0.5], ["Ga", "2g", 0, 0.5, 0.8733]], "relaxed_in": "r²SCAN", "starting_structure": "a calculated one from the Alexandria database"}, "values": {"mean_charges_e": {"Sr": 1.43, "Pt": -1.06, "Ag": -0.07, "Ga": 0.48}, "charges_of_unlike_sites_e": {"Pt1": -0.89, "Pt2": -0.88, "Pt3": -1.23, "Ga1": 0.42, "Ga2": 0.51}, "mean_basin_volumes_Å3": {"Sr": 17.6, "Pt": 24.9, "Ag": 18.9, "Ga": 15.0}}, "ground_state": {"method": "r²SCAN", "program": "our DFT code", "energy_above_hull_meV_per_atom": 42, "magnetic_order": "none"}, "run_times": {"this_property": ["Our DFT code, r²SCAN single point with Bader charges (10 atoms, 432 k-points): 43 s on 4 vCPUs (AMD EPYC)."]}}